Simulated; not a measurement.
{"material": "amorphous Hf₂Si₂O₅N₂", "defect": "P in place of Si", "method": "These results are calculated by density functional theory, in the hybrid HSE06 unless a key names another functional. The film is modelled by 6 periodic cells, with no surface, which were chosen from 12 for a low energy, a wide gap and few dangling bonds. First the learned potential PET-MAD-S 1.6 quenched them from the melt at about 70 K/ps, with springs to keep hot anions from pairing. r²SCAN then aged each by keeping whichever of over 100 local disturbances lowered it, and r²SCAN+rVV10 relaxed it to zero stress. Plain r²SCAN then relaxed its atoms once more. Each site is a random Si atom of a cell. The film only relaxes about the defect, and isn't melted or annealed with it, so an impurity that was there during growth may be bonded otherwise. Our plane-wave PAW DFT code relaxed each charge at fixed volume and spin, first in r²SCAN (500 eV) from distorted starts and from the neighbouring charges' structures, and then in HSE06 (450 eV) from the best of those, at Γ. Spin–orbit coupling and zero-point motion are left out. Charged cells have Kumagai and Oba's correction, and vertical levels that of Gake et al., both in our own code, with the film's dielectric constants from perturbation theory in r²SCAN, at Γ in one to three of its cells.", "known_error": "In our tests, mostly on vacancies, H and main-group guests in oxides and nitrides, a site's thermodynamic level in HSE06 moved by 0.05 eV in VASP at the same structures (root mean square), by 0.2 in a cell four times as large, and by 0.2 with 60% more starts, which moved a mean of six sites by 0.1. Most hardly moved, and a few by 1 eV or more. Those starts moved HSE06's vertical levels by 0.4 eV, and formation energies in both HSE06 and r²SCAN by 0.2, apart from two sites in Si₃N₄. Where we compared them, HSE06's gaps of such cells lay from about 1.5 eV under measured ones (SiO₂ and AlN) to about 1 over (Nb₂O₅), so whether a level near an edge is in a real film's gap isn't settled.", "check_against_measurements": "We found no measured level of an identified defect in an amorphous nitride. In HSE06, eleven vertical levels in amorphous oxides were 0.9 eV from measured absorption, photoemission and detrapping energies (root mean square), which misses our bar of 0.6, though an absorption also has the attraction that these leave out. The error in a change was 1.2 eV, against 2.1 for predicting none. HSE06's thermodynamic levels in two silicate glasses failed against redox potentials in melts: under 80% of pairs were in order, and changes were worse than predicting none. A melt compensates each charge and these cells don't, and the errors follow the defect's charge, by about 1 eV for each unit.", "definitions": "A level is the Fermi level at which two relaxed charges are equal in energy, whatever barrier lies between them. A vertical level keeps the atoms of its first charge, and has no attraction between electron and hole. Each method's edges are its own highest filled and lowest empty levels of the same cell with nothing added. They can be tail states, and they and the film's own traps can lie on the miscoordinated atoms that a fast quench leaves. U is the level at which a charge gains an electron less that at which it loses one. It is given only at sites where every carrier is on or beside the defect, and the spin on the P changes in both steps with no bond between anions made or broken, so its mean needn't be the difference of the mean levels. A carrier counts as spread if under about half of it lies in a sphere of 15 atoms' volume. So small a cell can't hold a shallow, hydrogen-like state. A state with no unpaired electron is spin-restricted. Each method has its own state of each charge, which is the lowest that it found, except that one with a spread carrier has to be 0.7 eV lower to count, and one with a carrier trapped elsewhere 0.5 eV. Charges that weren't tried can be lower, as the film itself can trap further carriers. A bond is any contact within 0.45 Å of the covalent radii's sum that no third atom bridges at over 80°. Formation energies have the Fermi level at the method's own valence edge, and exchange atoms with black P and Si. They leave out what the glass itself gained, where undoing the defect shows a gain. If the P held all the change, its formal valence would be the charge plus 4. An atom's spin or share is that in its Voronoi cell.", "charges_tried": ["+1", "0", "−1"], "site": "1 of 6", "place_angstrom": [4.45, 11.24, 2.57], "bonds_of_the_Si_that_was_there_in_r2scan": "O at 1.61, O at 1.63, N at 1.68, O at 1.70 Å", "the_host_cells_atoms_by_number_of_bonds_in_r2scan": {"Hf": {"5": 2, "6": 12, "7": 4, "8": 2}, "N": {"3": 13, "4": 7}, "O": {"2": 14, "3": 32, "4": 4}, "Si": {"4": 19, "5": 1}}, "structure_before_relaxing_made_from_the_r2scan_host": {"lattice_angstrom": [[10.863, -0.011, -0.057], [-0.015, 11.334, -0.1], [-0.055, -0.101, 10.907]], "positions_angstrom": {"Hf1": [5.56, 5.99, 1.09], "Hf2": [10.49, 3.2, 0.88], "Hf3": [9.52, 10.22, 4.13], "Hf4": [1.74, 9.05, 3.22], "Hf5": [0.62, 1.36, 3.34], "Hf6": [0.44, 8.53, 8.6], "Hf7": [5.23, 2.88, 7.37], "Hf8": [8.93, 10.75, 7.78], "Hf9": [5.59, 2.89, 0.11], "Hf10": [8.07, 7.49, 9.51], "Hf11": [2.62, 6.98, -0.05], "Hf12": [9.38, 11.02, 0.49], "Hf13": [0.85, 6.94, 5.87], "Hf14": [4.26, 0.03, 8.98], "Hf15": [10.67, 5.39, 9.51], "Hf16": [6.47, 11.1, 5.69], "Hf17": [3.27, 2.99, 2.27], "Hf18": [4.59, 8.29, 8.82], "Hf19": [2.56, 3.46, 9.36], "Hf20": [7.2, 9.18, 2.26], "N21": [7.0, 2.75, 9.11], "N22": [5.1, 4.14, 2.03], "N23": [2.23, 5.58, 9.17], "N24": [4.67, 9.85, 10.13], "N25": [9.68, 6.85, 2.06], "N26": [2.04, 5.26, 6.29], "N27": [10.22, 7.36, 10.27], "N28": [6.91, 11.38, 7.78], "N29": [9.02, 3.53, 5.25], "N30": [5.99, 0.71, 10.44], "N31": [1.25, 2.93, 7.61], "N32": [9.37, 4.76, 0.18], "N33": [6.93, 4.03, 6.92], "N34": [4.03, 9.88, 7.51], "N35": [10.29, 5.86, 4.64], "N36": [5.71, 10.43, 1.79], "N37": [9.92, 0.91, 4.51], "N38": [3.99, 7.01, 7.16], "N39": [10.77, 8.49, 4.27], "N40": [1.44, 8.73, 6.78], "O41": [5.97, 8.06, 5.44], "O42": [4.52, 6.98, 10.51], "O43": [7.49, 5.12, 2.25], "O44": [2.63, 1.54, 3.88], "O45": [8.59, 0.45, 9.8], "O46": [7.48, 9.78, 0.13], "O47": [3.98, 4.35, 7.9], "O48": [4.36, 6.35, 4.48], "O49": [6.58, 3.48, 4.19], "O50": [6.21, 7.43, 2.85], "O51": [7.31, 10.29, 3.91], "O52": [8.21, 5.63, 8.79], "O53": [10.8, 1.52, 9.41], "O54": [7.52, 6.92, 0.5], "O55": [7.28, 5.79, 4.95], "O56": [7.12, 2.6, 1.53], "O57": [4.32, 2.18, 9.01], "O58": [5.87, 4.69, 10.51], "O59": [2.36, 0.46, 9.53], "O60": [0.76, 3.68, 10.27], "O61": [2.21, 8.35, 9.6], "O62": [2.5, 11.21, 5.72], "O63": [3.27, 2.7, 5.91], "O64": [0.99, 5.91, 0.66], "O65": [4.84, 1.06, 6.47], "O66": [6.5, 8.06, 8.6], "O67": [8.31, 7.91, 4.08], "O68": [3.19, 10.23, 2.58], "O69": [10.83, 6.69, 7.71], "O70": [9.93, 1.3, 1.49], "O71": [3.46, 3.32, 0.24], "O72": [1.38, 2.49, 1.76], "O73": [0.21, 10.65, 8.16], "O74": [9.12, 9.87, 2.11], "O75": [4.37, 1.33, 1.89], "O76": [9.16, 8.94, 8.51], "O77": [7.44, 1.4, 5.53], "O78": [3.6, 6.52, 1.88], "O79": [3.47, 8.83, 5.09], "O80": [0.75, 3.29, 4.92], "O81": [4.76, 11.59, 4.2], "O82": [8.56, 10.22, 5.97], "O83": [10.22, 3.71, 2.81], "O84": [2.68, 4.52, 3.42], "O85": [9.56, 3.7, 8.35], "O86": [0.22, 10.55, 10.66], "O87": [1.2, 8.28, 1.44], "O88": [1.98, 7.05, 3.89], "O89": [0.59, 10.74, 3.11], "O90": [9.6, 1.49, 7.09], "Si91": [9.81, 7.2, 3.74], "Si92": [3.15, 6.04, 3.4], "Si93": [1.84, 3.57, 6.14], "Si94": [4.4, 7.53, 5.61], "Si95": [0.8, 0.15, 9.53], "Si96": [2.78, 9.71, 6.39], "Si97": [9.0, 1.84, 5.51], "Si98": [10.89, 7.21, 0.93], "Si99": [6.84, 7.2, 4.36], "Si100": [6.62, 3.7, 2.58], "Si101": [10.59, 2.44, 8.05], "Si102": [8.58, 5.79, 1.21], "Si103": [3.05, 5.69, 7.61], "Si104": [5.96, 10.59, 0.13], "Si105": [7.14, 1.05, 9.25], "Si106": [7.87, 4.06, 8.36], "Si107": [10.3, 4.21, 4.35], "Si108": [3.53, 1.07, 5.26], "Si109": [7.45, 4.24, 5.35], "P110": [4.45, 11.24, 2.57]}}, "gap_in_hse06_ev": 4.63, "gap_in_r2scan_ev": 3.72, "levels": [{"charges": "+1/0", "above_valence_edge_in_hse06_ev": 3.96, "below_conduction_edge_in_hse06_ev": 0.67, "above_valence_edge_in_r2scan_ev": 3.31, "notes_on_hse06": ["Here a carrier lies mainly on the film's atoms beyond the defect's first neighbours at charge 0, in a trap that the film has anyway or that the defect made."]}, {"charges": "0/−1", "above_valence_edge_in_hse06_ev": 2.61, "below_conduction_edge_in_hse06_ev": 2.02, "above_valence_edge_in_r2scan_ev": 1.96, "notes_on_hse06": ["Here a carrier lies mainly on the film's atoms beyond the defect's first neighbours at charge 0, in a trap that the film has anyway or that the defect made."]}, {"charges": "+1/−1", "above_valence_edge_in_hse06_ev": 3.29, "below_conduction_edge_in_hse06_ev": 1.35, "above_valence_edge_in_r2scan_ev": 2.63}], "vertical_levels": [{"from_charge": "−1", "to_charge": "0", "above_valence_edge_in_hse06_ev": 0.2, "below_conduction_edge_in_hse06_ev": 4.44}], "states_in_hse06": [{"charge": "+1", "unpaired_electrons": 0, "lowest_of_the_charges_tried_at_fermi_levels": "below 3.29 eV", "formation_energy_in_r2scan_ev": 0.09, "correction_included_in_hse06_ev": 0.16, "bonds_of_the_added_P": "O at 1.52, O at 1.53, O at 1.58, N at 1.59 Å", "unpaired_electrons_tried_in_either_method": [0], "starts": {"HSE06": 1, "r²SCAN": 7}, "largest_force_ev_per_angstrom": 0.028, "relaxed_positions_of_atoms_that_moved_over_0.15_angstrom": {"Hf14": [4.11, 0.02, 9.13], "O46": [7.42, 9.89, 0.26], "O59": [2.26, 0.53, 9.69], "O65": [4.89, 1.1, 6.27], "O75": [4.23, 1.15, 1.91], "O81": [4.71, 11.51, 4.08]}}, {"charge": "0", "unpaired_electrons": 1, "carriers": "some trapped elsewhere in the film", "formation_energy_in_r2scan_ev": 3.4, "bonds_of_the_added_P": "O at 1.52, O at 1.53, O at 1.58, N at 1.59 Å", "atoms_with_most_spin": [{"atom": "Hf11", "spin": 0.32, "from_the_added_atom_angstrom": 5.3, "bonds": "O at 2.02, O at 2.05, O at 2.07, N at 2.17, O at 2.20, O at 2.51 Å"}, {"atom": "Hf1", "spin": 0.17, "from_the_added_atom_angstrom": 5.5, "bonds": "O at 1.96, O at 2.04, N at 2.16, O at 2.20, O at 2.30, O at 2.45, O at 2.46 Å"}], "other_minima": [{"uncorrected_energy_over_this_in_hse06_ev": 0.9, "unpaired_electrons": 1, "carriers": "on or beside the defect"}, {"uncorrected_energy_over_this_in_hse06_ev": 1.02, "unpaired_electrons": 1, "carriers": "on or beside the defect"}], "unpaired_electrons_tried_in_either_method": [1], "starts": {"HSE06": 3, "r²SCAN": 14}, "largest_force_ev_per_angstrom": 0.031, "relaxed_positions_of_atoms_that_moved_over_0.15_angstrom": {"Hf11": [2.66, 6.83, 0.02], "Hf14": [4.1, 0.04, 9.15], "N24": [4.58, 9.86, 10.26], "N34": [3.92, 9.97, 7.62], "O46": [7.42, 9.88, 0.26], "O59": [2.25, 0.52, 9.72], "O65": [4.91, 1.11, 6.26], "O71": [3.54, 3.02, 0.21], "O75": [4.25, 1.13, 1.95], "O78": [3.63, 6.64, 1.99], "O81": [4.73, 11.47, 4.1]}}, {"charge": "−1", "unpaired_electrons": 0, "carriers": "on or beside the defect", "lowest_of_the_charges_tried_at_fermi_levels": "above 3.29 eV", "formation_energy_in_r2scan_ev": 5.36, "correction_included_in_hse06_ev": 0.04, "bonds_of_the_added_P": "O at 1.60, N at 1.65, O at 1.69 Å", "unpaired_electrons_tried_in_either_method": [0, 2], "starts": {"HSE06": 1, "r²SCAN": 20}, "largest_force_ev_per_angstrom": 0.02, "relaxed_positions_of_atoms_that_moved_over_0.15_angstrom": {"Hf10": [8.05, 7.37, 9.39], "Hf11": [2.72, 7.61, 0.56], "Hf14": [4.13, 0.02, 9.09], "Hf15": [10.95, 5.49, 9.55], "Hf18": [4.47, 8.26, 8.92], "N23": [2.19, 5.5, 9.06], "N24": [4.53, 9.85, 10.25], "N36": [5.57, 10.51, 1.91], "O42": [4.46, 7.06, 10.64], "O46": [7.36, 9.9, 0.31], "O49": [6.67, 3.41, 4.08], "O52": [8.0, 5.57, 8.67], "O56": [7.21, 2.58, 1.41], "O59": [2.26, 0.49, 9.65], "O64": [1.11, 6.24, 0.6], "O66": [6.4, 8.13, 8.75], "O68": [3.27, 8.74, 2.03], "O78": [3.63, 6.21, 1.93], "O84": [2.79, 4.43, 3.57], "O87": [0.86, 8.52, 1.53], "O89": [0.73, 10.78, 3.16], "Si98": [10.79, 7.33, 0.88], "Si104": [5.83, 10.63, 0.22], "P110": [4.26, 11.26, 2.6]}}]}